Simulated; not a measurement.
{"property": "migration barrier of a dopant or an impurity", "host": "TiSi2", "host_structure": "C54", "guest": "Ge", "defect": "Ge on a site of Ti, paired with a vacancy of Ti", "definition": "The highest point of the lowest path that was found on which the guest can travel without end in at least one direction, counted from the defect's lowest form (a form is a relaxed local minimum). As for diffusion in equilibrium, the path needn't pass through that form, though a guest that starts there has to get out of it first. In r²SCAN that form isn't the plain pair here, but the same atoms rearranged: Ge on a site of Si, with a site of Ti empty 2.5 Å from its own, and a host atom on another element's site. Only paths on which the vacancy stays within 4.9 Å of the guest's site count, so the path has any way that the vacancy needs round the guest as well as their exchange. At most one host atom may be on a site of another element, and it has to stay near the guest. It leaves out the energy to form the vacancy.", "method": "Plane-wave PAW DFT in our DFT code, on the host's r²SCAN lattice, with the supercell fixed and all atoms free. Forms were relaxed from many starts and joined by climbing-image elastic bands, in r²SCAN at 420 eV, in 96 sites with 2×2×2 k-points. In all it took 73 relaxations and 112 bands in r²SCAN. r²SCAN's barrier is from single points on the deciding structures, at 520 eV with 4×4×4 k-points. It has no spin polarisation. There is no zero-point, thermal, spin–orbit or added dispersion term.", "known_errors": "r²SCAN missed 10 measured activation energies of solutes in Cu and Al by 0.23 eV on average (at worst 0.56 too low). No other host was checked. The search can miss a lower form or path. A second one, with other random starts and twice the effort, moved 3 of 97 barriers by over 0.1 eV. VASP, on the same structures, came within 0.02 eV of 18 r²SCAN barriers of closed-shell defects in hosts with a gap, on average, and 0.11 at worst.", "migration_barrier_eV": {"r2SCAN": 3.21}, "r2SCAN_barrier_is_for_travel": "along [1 0 -1]", "directions": {"about": "These are r²SCAN's as relaxed, and those by extent count from form A. Directions and planes are in the conventional cell, and stand for their equivalents, which together may span more dimensions than one path does. All but the lowest had a lighter search, and so are upper bounds.", "r2SCAN_barriers_by_extent_of_travel_eV": {"along [1 0 -1]": 3.15, "in all three dimensions": 3.85}, "r2SCAN_top_of_the_lowest_path_over_the_lowest_pair_with_no_antisite_eV": 2.94}, "path": {"about": "Structures and energies here are r²SCAN's as relaxed, before the final single points, and energies count from form A. A letter stands for all of a form's copies by symmetry, and a hop may be taken either way. Up to five of the lowest forms are listed, with those on the path. Other atoms than those named may lie well off their sites.", "forms": {"A": {"r2SCAN_energy_eV": 0.0, "is": "Ge on a site of Si, with a site of Ti empty 2.5 Å from its own, and a host atom on another element's site. Nearest to the guest are 8 Si at 2.57 to 3.18 Å and 3 Ti at 2.64 to 2.84 Å."}, "B": {"r2SCAN_energy_eV": 0.06, "is": "Ge on a site of Si, with a site of Ti empty 2.5 Å from its own, and a host atom on another element's site. Nearest to the guest are 9 Si at 2.58 to 3.22 Å and at least 3 Ti at 2.65 to 2.85 Å."}, "C": {"r2SCAN_energy_eV": 0.11, "is": "Ge on a site of Si, with a site of Ti empty 2.5 Å from its own, and a host atom on another element's site. Nearest to the guest are 1 Si at 2.54 Å, 3 Ti at 2.63 to 2.78 Å and 6 Si at 2.75 to 3.01 Å."}, "D": {"r2SCAN_energy_eV": 0.16, "is": "Ge on a site of Si, with a site of Ti empty 2.8 Å from its own, and a host atom on another element's site. Nearest to the guest are 6 Si at 2.56 to 2.91 Å, 3 Ti at 2.59 to 2.78 Å and 1 Si at 3.12 Å."}, "E": {"r2SCAN_energy_eV": 0.21, "is": "Ge on a site of Ti, with a site of Ti empty 3.2 Å from its own. Nearest to the guest are 10 Si at 2.56 to 3.02 Å and 1 Ti at 2.99 Å."}, "F": {"r2SCAN_energy_eV": 0.28, "is": "Ge on a site of Si, with a site of Ti empty 2.7 Å from its own, and a host atom on another element's site. Nearest to the guest are 7 Si at 2.51 to 3.11 Å and 3 Ti at 2.63 to 2.82 Å."}, "G": {"r2SCAN_energy_eV": 0.3, "is": "Ge 0.3 Å from a site of Si, with a site of Ti empty 2.5 Å from its own, and a host atom on another element's site. Nearest to the guest are 2 Si at 2.55 to 2.58 Å, 3 Ti at 2.67 to 2.91 Å and 6 Si at 2.79 to 3.04 Å."}, "H": {"r2SCAN_energy_eV": 0.31, "is": "Ge between the sites, which leaves two sites empty, 4.9 Å apart. Nearest to the guest are 3 Si at 2.42 to 2.52 Å, 2 Ti at 2.69 to 2.80 Å and 2 Si at 2.77 Å."}, "I": {"r2SCAN_energy_eV": 0.32, "is": "Ge on a site of Si, with a site of Ti empty 2.7 Å from its own, and a host atom on another element's site. Nearest to the guest are 7 Si at 2.50 to 3.02 Å, 1 Ti at 2.53 Å and 2 Ti at 2.82 to 2.96 Å."}}, "hops": [{"hop": 1, "between": ["I", "F"], "largest_moves": "Si by 2.7 Å, Ge by 2.4 Å and Si by 2.1 Å", "r2SCAN_energies_along_it_eV": [0.32, 0.36, 1.44, 1.76, 1.84, 1.87, 2.16, 1.94, 0.89, 0.28]}, {"hop": 2, "between": ["G", "I"], "largest_moves": "Ti by 3.3 Å and Si by 1.1 Å", "r2SCAN_energies_along_it_eV": [0.3, 0.32, 0.86, 2.6, 3.15, 2.71, 1.75, 0.63, 0.29, 0.32], "is_the_highest": true}, {"hop": 3, "between": ["G", "H"], "largest_moves": "Si by 2.5 Å, Si by 2.4 Å and Ge by 0.8 Å", "r2SCAN_energies_along_it_eV": [0.3, 0.63, 1.46, 1.62, 1.99, 2.31, 1.76, 0.6, 0.34, 0.31]}, {"hop": 4, "between": ["H", "G"], "largest_moves": "Si by 3.4 Å, Si by 2.4 Å and Ge by 1.5 Å", "r2SCAN_energies_along_it_eV": [0.31, 0.76, 1.73, 1.81, 1.82, 2.09, 1.7, 1.47, 0.91, 0.3]}, {"hop": 5, "between": ["F", "I"], "largest_moves": "Si by 1.1 Å", "r2SCAN_energies_along_it_eV": [0.28, 0.29, 0.3, 0.31, 0.32]}], "a_sequence_of_hops_that_repeats": [1, 2, 3, 4, 2, 5], "at_the_highest_saddle": "Nearest to the guest are 2 Si at 2.28 to 2.39 Å, 3 Ti at 2.49 to 2.67 Å and 1 Si at 2.63 Å.", "r2SCAN_top_of_the_lowest_path_found_that_passes_through_A_as_relaxed_eV": 3.85}, "r2SCAN_as_relaxed_by_sites_in_the_supercell_eV": {"96": 3.15}, "structures": {"about": "The cells are the host's r²SCAN ones. The atoms are those within 4.5 Å of the guest, in Å from it, as r²SCAN relaxed them. The saddle needn't lie beside the lowest form.", "space_group": "Fddd (70)", "conventional_cell_ang": [[4.78, 0.0, 0.0], [0.0, 8.231, 0.0], [0.0, 0.0, 8.519]], "supercell_ang": [[0.0, 8.231, -8.519], [0.0, -8.231, -8.519], [-9.56, 8.231, 0.0]], "lowest_form": ["Ge 0.00 0.00 0.00", "Si 1.31 -0.79 2.07", "Ti 1.26 0.56 -2.25", "Si -2.26 1.43 -0.14", "Si -1.19 -0.72 -2.29", "Ti 0.08 2.70 -0.14", "Si 2.48 1.32 -0.14", "Ti 2.44 -1.45 -0.12", "Si 0.22 -2.93 -0.15", "Si -2.31 -1.97 0.09", "Si 1.29 1.95 2.00", "Si -1.09 1.93 -2.28", "Si -1.02 -2.39 2.11", "Si 1.27 -2.17 -2.26", "Si -3.52 -0.70 1.97", "Si -1.09 3.40 2.03", "Ti 3.66 0.59 2.00", "Si 0.00 1.24 4.03", "Ti -3.48 0.64 -2.29", "Si 1.30 3.36 -2.26", "Ti 1.30 -3.55 2.01", "Ti -1.13 -3.54 -2.22", "Si 3.68 -0.74 -2.25", "Ti 0.10 -1.50 4.17", "Si -3.47 1.91 2.02"], "highest_saddle": ["Ge 0.00 0.00 0.00", "Si -0.92 -0.46 -2.03", "Si -1.90 -1.13 0.93", "Ti 1.68 1.04 1.51", "Si 1.98 1.21 -1.24", "Ti 0.57 -2.44 0.85", "Ti -1.81 1.77 0.86", "Si 1.87 -1.81 -1.25", "Si -0.67 2.63 -1.32", "Si -0.69 0.94 3.02", "Si 2.96 -1.15 0.90", "Si 0.48 3.22 0.75", "Si -0.63 -1.66 2.99", "Si -3.14 1.09 -1.27", "Si -0.63 -3.29 -1.29", "Si 0.68 -1.16 -3.54", "Si -3.12 -1.73 -1.35", "Ti 0.52 1.72 -3.43", "Si -1.98 0.71 -3.65", "Si -1.85 -3.73 0.83", "Ti -3.03 -0.31 3.00", "Ti 4.09 -0.34 -1.28", "Si -4.24 0.40 0.85", "Ti 1.75 3.82 -1.32"]}, "warnings_in_any_run_including_those_set_aside": {"cutoff_below_recommended": "The cutoff of 420 eV is below the recommended 500 eV.", "neb_electronic_states": "The barrier may be based on energies from two different electronic states.", "neb_end_point": "The last end point is at least 0.843 eV higher than another geometry on the same side of the energy maximum, so the barrier from this end point is underestimated.", "barrier_in_doubt": "The path is highest at an end point, so it has no barrier, to the accuracy of force_tolerance."}, "run_times": ["a stretch of the search, which is many r²SCAN relaxations and elastic bands, in our DFT code, 10 runs (95 atoms): 515 to 6,948 s each on 16 vCPUs (AMD EPYC).", "r²SCAN single point, at the higher cutoff and on the finer mesh, in our DFT code, 6 runs (95 atoms): 100 to 186 s each on 16 vCPUs (AMD EPYC)."]}